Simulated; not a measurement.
{"formula": "CuBi", "space_group": "Pmma", "property": "surface energy and work function", "of": {"face": "(0 0 1)", "termination": "Bi, with Bi at 0.46 Å and Cu at 1.87 Å beneath it as cut"}, "method": {"name": "r²SCAN+rVV10 on a slab", "program": "dft", "known_error": "In our r²SCAN tests, work functions were 0.2 eV too low on average and up to 0.7 (37 faces of 16 crystals), and five elements' mean surface energies within 21% of measurement; compounds' are untested."}, "notes": ["The surface stress is rough: in our test on one face of a metal, it went from 0.8 to 1.9 N/m with the mesh and the thickness.", "Layers, chains or molecules can stay where the learned potential left them, with forces under the limit, so the outer atoms' moves are unsure.", "The cut breaks no bond between nearest neighbours.", "The slab is bare and stoichiometric. A learned potential (PET-OMat) chose its cut and starting positions, from which r²SCAN+rVV10 relaxed it. A reconstruction may have been missed, and no other thickness was tried.", "The values leave out spin–orbit coupling.", "The remaining notes are on the crystal's structure and ground state.", "The measured crystal that matches it was made under high pressure, and may be only metastable at normal pressure."], "caution": "The crystal's structure or ground state is in some doubt; see the notes after the results.", "structure": {"cell": {"a": 5.12, "b": 4.217, "c": 8.024}, "sites": [["Cu", "2a", 0, 0, 0], ["Cu", "2f", 0.25, 0.5, 0.0784], ["Bi", "2e", 0.25, 0, 0.3115], ["Bi", "2f", 0.25, 0.5, 0.7459]], "relaxed_in": "r²SCAN+rVV10", "starting_structure": "a measured one from the Crystallography Open Database", "slab": {"atoms": 16, "thickness_A": 16.0, "surface_cell": {"a": 4.22, "b": 5.12, "gamma": 90.0}}}, "values": {"surface_energy_J_per_m2": 0.24, "cleavage_energy_meV_per_A2": 29.9, "work_function_eV": 3.93, "tensile_surface_stress_averaged_over_directions_N_per_m": 0.1, "outer_atoms_move_out_from_slab_middle_A": {"Bi": -0.02}}, "ground_state": {"method": "r²SCAN+rVV10", "program": "dft", "energy_above_hull_meV_per_atom": 78, "magnetic_order": "none"}, "notes_on_the_results": {"notes": ["The remaining notes are on the crystal's structure and ground state.", "Learned potentials relaxed some other structures of this formula and put them higher, and DFT didn't calculate them, so one may still be lower."]}, "run_times": {"this_property": ["The learned potential PET-OMat, first guess at the structure, which DFT may not use (8 atoms): 8 s on 4 vCPUs (AMD EPYC).", "The learned potential PET-OMat, screening and relaxations of candidate slabs (at most 112 atoms, 14 faces): 5.0 min on 16 vCPUs (AMD EPYC).", "r²SCAN+rVV10 relaxation in a fixed cell (16 atoms, 72 k-points, cell with vacuum, 5 steps): 25 s on 16 vCPUs (Intel Xeon).", "r²SCAN+rVV10 single point, 2 runs: 9 s (8 atoms, 1,287 k-points) and 16 s (16 atoms, 143 k-points, cell with vacuum) on 16 vCPUs.", "Together these used 94 vCPU-minutes."]}}